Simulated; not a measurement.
{"formula": "CaMg2Ag4Zn", "space_group": "R-3m", "property": "optical response and colour of a metal", "method": {"name": "r²SCAN", "program": "dft", "known_error": "In our tests on 21 metals, its reflectance near 633 nm missed the measured one by 4 percentage points in the median, but by 19 to 28 in copper, TiN and AuAl₂, and in an earlier test by 38 in VN."}, "notes": ["The spectrum is that of independent particles, without local fields or spin–orbit coupling. The free electrons' damping isn't calculated, but taken as 0.1 eV. The transitions between bands are smeared by 0.1 eV, and their lifetimes, which would smooth peaks and dips, are left out.", "A reflectance is a flat surface's at normal incidence, and the colour is that of its mirror reflection in daylight. They and ε are means over polarisations. The film is free-standing and has that mean ε, and the sunlight is AM1.5G. The sphere is far smaller than the wavelength, and a value for a range is a mean over photon energy. The dip is the lowest clear local minimum from 390 to 750 nm, and its place is only rough.", "r²SCAN puts the filled d bands of Ag too high, so any transitions from them begin too low, in a true metal by some tenths of an eV.", "The lowest plasmon is taken as the first energy at which ε₁ rises through zero with an ε₂ under 2, or under 5 if that zero is sharp. The strongest peak of energy loss can lie far higher. Over 8 eV ε₁ often grazes zero, so the plasmon can be many eV wide, and another zero could have counted. Its energy hasn't been tested against measurement."], "structure": {"cell": {"a": 4.619, "c": 25.781}, "sites": [["Ca", "3a", 0, 0, 0], ["Mg", "6c", 0, 0, 0.2397], ["Ag", "6c", 0, 0, 0.1298], ["Ag", "6c", 0, 0, 0.3993], ["Zn", "3b", 0, 0, 0.5]], "relaxed_in": "r²SCAN", "starting_structure": "a calculated one from the Alexandria database"}, "values": {"unscreened_plasma_energy_of_free_electrons_eV": 6.49, "least_unscreened_plasma_energy_over_polarisations_eV": 5.93, "polarisation_of_plasmon_and_onset": "across c", "lowest_plasmon_eV": 8.64, "interband_onset_eV": null, "reflectance_percent": {"450 nm": 69, "550 nm": 70, "633 nm": 80, "650 nm": 80}, "permittivity_at_633_nm": {"ε1": -15, "ε2": 9.9}, "dip_in_reflectance": {"wavelength_nm": 510, "reflectance_percent": 59}, "interband_ε2": {"0.5 eV": 93, "0.75 eV": 49, "1 eV": 28, "1.25 eV": 17, "1.5 eV": 13, "2 eV": 9.2, "3 eV": 6.2, "5 eV": 3.3}, "plasmonic_quality_−ε1/ε2_at_633_nm": 1.5, "colour_CIELAB": {"L*": 87, "a*": 10, "b*": 3, "C*": 10}, "sunlight_absorbed_by_an_opaque_piece_percent": 20, "daylight_through_a_10_nm_film_percent": 39, "width_of_hyperbolic_range_eV": 0.0, "absorption_of_a_small_sphere_in_water_um2_per_um3": {"400 to 700 nm": 19, "700 to 1350 nm": 2.2}, "mean_interband_ε2_from_800_to_2500_nm": 35}, "ground_state": {"method": "r²SCAN", "program": "dft", "energy_above_hull_meV_per_atom": 88, "magnetic_order": "none"}, "notes_on_the_results": {"notes": ["The free electrons' plasma energy is 6.49 eV (6.8 across c and 5.9 along c). The plasmon is given for light polarised across c, where the crystal conducts best. With the transitions between bands, the lowest plasmon lies at 8.64 eV, where that polarisation's ε₁ rises through zero and ε₂, with the free electrons' part, is 1.2. By axis, the lowest plasmons are: none under 8 eV across c and 4.61 eV along c.", "Up to 8 eV, the mean ε₂ of the transitions between bands has local peaks of 10 at 2.7 eV and 3.2 at 5.0 eV. For light polarised across c, the ε₂ of the transitions between bands is already over 1 at 0.3 eV, the lowest energy that is looked at, so no onset is given. A clear window, in which it stays under 1 just above the plasmon, is looked for only where the plasmon lies under 5 eV.", "At 633 nm, depending on the polarisation, it reflects 83% across c and 74% along c, a contrast of 8 points by the unrounded values.", "Between 0.5 and 5 eV, a small sphere of it in water absorbs with its most prominent peak at 3.99 eV, where its cross-section for each volume is 222 μm² per μm³ and ε is −2.9 + 1.3i for the polarisation that absorbs most. The sphere's plasmon needs ε₁ near −3.5 and a small ε₂.", "From 4.62 eV to 4.90 eV, ε₁ is negative for one polarisation and positive for another. But to count as hyperbolic it has to be larger in size than ε₂ in both, and no such range is 0.05 eV wide. Within that stretch it comes nearest at 4.76 eV, where ε is −0.85 + 2.5i across c and 0.64 + 2.7i along c."]}, "run_times": {"this_property": ["r²SCAN single point with independent-particle optics (8 atoms, 400 k-points, 113 bands, k·p interpolation between the k-points): 2.4 min on 4 vCPUs (Intel Xeon)."]}}